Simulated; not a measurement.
{"series": "Hf0.75Zr0.25O2 with n Ge on cation sites, in a cell of 32 formula units, stress-free", "what_changes": "the number n", "about": "These values are gathered from the members' own records, and the series may have further members that aren't given here. A pair of members is compared in the methods that have both. The methods disagree on it if two put it in opposite orders, each by more than any stated margin, and it's otherwise too close to tell if one is within that margin. Signs are counted likewise. A percentage is null where the mean size is within the margin. Agreement between methods doesn't show that they're right.", "quantities": [{"quantity": "the monoclinic (P2₁/c) phase's energy over the polar phase's, in meV per formula unit", "methods_and_checks": ["DFT, from structures that the learned potential PET-MAD proposed. Each semilocal functional has its own relaxations, and any other method is a single point on those of r²SCAN+rVV10. The nearest checks against measurements follow, for r²SCAN+rVV10. The tetragonal phase's energy over the monoclinic's at 0 K, against the heats of that change in hot HfO2 and ZrO2: 28% too high on 2 values (mark 30%); the change is 98% off. This missed our marks. Whether the dopants with which one lab found a high remanent polarisation (Y, La, Sr, Ba, Nd, Sm and Er) favour polar over monoclinic HfO2, at 6.25%, more than those with a low one (Al, Ga, In, Mg, Co and Ni): 42 of 42 pairs go the right way. This met our marks. The order within either group wasn't tested. Which way HfO2's phases move with more Y, Sr, Ba, Mg or Ce, against experiment: 5 of 6 go the right way. This met our marks. The wrong one is Mg's."], "members": [{"member": "n = 0 (Hf24Zr8O64)", "r²SCAN+rVV10": -41.5, "r²SCAN": -58.7, "PBEsol": -58.6, "LDA": -46.8, "HSE06": -67.5}, {"member": "n = 1 (Hf23Zr8GeO64)", "r²SCAN+rVV10": -39.1, "r²SCAN": -55.5, "PBEsol": -56.1, "LDA": -45.2, "HSE06": -65.3}, {"member": "n = 2 (Hf23Zr7Ge2O64)", "r²SCAN+rVV10": -36.7, "r²SCAN": -51.4, "PBEsol": -53.2, "LDA": -43.6, "HSE06": -62.0}], "agreement": {"margin": 2.0, "all methods": {"on_each_member's_sign": {"agree": 3, "disagree": 0}, "on_each_pair's_order": {"agree": 1, "disagree": 0, "too_close_to_tell": 2}}, "r²SCAN against r²SCAN+rVV10": {"on_each_member's_sign": {"agree": 3, "disagree": 0}, "on_each_pair's_order": {"agree": 3, "disagree": 0}, "mean_difference": -16.1, "mean_absolute_difference_as_percent_of_the_mean_size": 41.2, "mean_absolute_difference_in_changes_between_members_as_percent_of_their_mean_size": 52.1}, "PBEsol against r²SCAN+rVV10": {"on_each_member's_sign": {"agree": 3, "disagree": 0}, "on_each_pair's_order": {"agree": 3, "disagree": 0}, "mean_difference": -16.9, "mean_absolute_difference_as_percent_of_the_mean_size": 43.1, "mean_absolute_difference_in_changes_between_members_as_percent_of_their_mean_size": 12.5}, "LDA against r²SCAN+rVV10": {"on_each_member's_sign": {"agree": 3, "disagree": 0}, "on_each_pair's_order": {"agree": 1, "disagree": 0, "too_close_to_tell": 2}, "mean_difference": -6.1, "mean_absolute_difference_as_percent_of_the_mean_size": 15.6, "mean_absolute_difference_in_changes_between_members_as_percent_of_their_mean_size": 33.3}, "HSE06 against r²SCAN+rVV10": {"on_each_member's_sign": {"agree": 3, "disagree": 0}, "on_each_pair's_order": {"agree": 3, "disagree": 0}, "mean_difference": -25.8, "mean_absolute_difference_as_percent_of_the_mean_size": 66.1, "mean_absolute_difference_in_changes_between_members_as_percent_of_their_mean_size": 18.7}}}, {"quantity": "the tetragonal (P4₂/nmc) phase's energy over the polar phase's, in meV per formula unit", "methods_and_checks": ["DFT, from structures that the learned potential PET-MAD proposed. Each semilocal functional has its own relaxations, and any other method is a single point on those of r²SCAN+rVV10. The nearest checks against measurements follow, for r²SCAN+rVV10. The tetragonal phase's energy over the monoclinic's at 0 K, against the heats of that change in hot HfO2 and ZrO2: 28% too high on 2 values (mark 30%); the change is 98% off. This missed our marks. Whether the dopants with which one lab found a high remanent polarisation (Y, La, Sr, Ba, Nd, Sm and Er) favour polar over monoclinic HfO2, at 6.25%, more than those with a low one (Al, Ga, In, Mg, Co and Ni): 42 of 42 pairs go the right way. This met our marks. The order within either group wasn't tested. Which way HfO2's phases move with more Y, Sr, Ba, Mg or Ce, against experiment: 5 of 6 go the right way. This met our marks. The wrong one is Mg's."], "members": [{"member": "n = 0 (Hf24Zr8O64)", "r²SCAN+rVV10": 67.5, "r²SCAN": 69.4, "PBEsol": 62.8, "LDA": 53.7, "HSE06": 65.6}, {"member": "n = 1 (Hf23Zr8GeO64)", "r²SCAN+rVV10": 33.5, "r²SCAN": 36.0, "PBEsol": 33.0, "LDA": 22.4, "HSE06": 32.4}, {"member": "n = 2 (Hf23Zr7Ge2O64)", "r²SCAN+rVV10": 9.8, "r²SCAN": 11.8, "PBEsol": 12.0, "LDA": 4.6, "HSE06": 8.0}], "agreement": {"margin": 2.0, "all methods": {"on_each_member's_sign": {"agree": 3, "disagree": 0}, "on_each_pair's_order": {"agree": 3, "disagree": 0}}, "r²SCAN against r²SCAN+rVV10": {"on_each_member's_sign": {"agree": 3, "disagree": 0}, "on_each_pair's_order": {"agree": 3, "disagree": 0}, "mean_difference": 2.13, "mean_absolute_difference_as_percent_of_the_mean_size": 5.8, "mean_absolute_difference_in_changes_between_members_as_percent_of_their_mean_size": 1.0}, "PBEsol against r²SCAN+rVV10": {"on_each_member's_sign": {"agree": 3, "disagree": 0}, "on_each_pair's_order": {"agree": 3, "disagree": 0}, "mean_difference": -1.0, "mean_absolute_difference_as_percent_of_the_mean_size": 6.7, "mean_absolute_difference_in_changes_between_members_as_percent_of_their_mean_size": 12.0}, "LDA against r²SCAN+rVV10": {"on_each_member's_sign": {"agree": 3, "disagree": 0}, "on_each_pair's_order": {"agree": 3, "disagree": 0}, "mean_difference": -10.0, "mean_absolute_difference_as_percent_of_the_mean_size": 27.2, "mean_absolute_difference_in_changes_between_members_as_percent_of_their_mean_size": 14.9}, "HSE06 against r²SCAN+rVV10": {"on_each_member's_sign": {"agree": 3, "disagree": 0}, "on_each_pair's_order": {"agree": 3, "disagree": 0}, "mean_difference": -1.6, "mean_absolute_difference_as_percent_of_the_mean_size": 4.3, "mean_absolute_difference_in_changes_between_members_as_percent_of_their_mean_size": 1.4}}}, {"quantity": "the polar phase's gap, in eV", "methods_and_checks": ["DFT, from structures that the learned potential PET-MAD proposed. Each semilocal functional has its own relaxations, and any other method is a single point on those of r²SCAN+rVV10. The gap counts a defect's level. The nearest checks against measurements follow. The HSE06 gap, against a film of Hf0.5Zr0.5O2: 6% too high on 1 value (mark 10%). This met our marks."], "members": [{"member": "n = 0 (Hf24Zr8O64)", "r²SCAN+rVV10": 4.68, "r²SCAN": 4.67, "PBEsol": 4.12, "LDA": 4.14, "HSE06": 5.82}, {"member": "n = 1 (Hf23Zr8GeO64)", "r²SCAN+rVV10": 4.47, "r²SCAN": 4.5, "PBEsol": 3.78, "LDA": 3.8, "HSE06": 5.62}, {"member": "n = 2 (Hf23Zr7Ge2O64)", "r²SCAN+rVV10": 4.45, "r²SCAN": 4.49, "PBEsol": 3.76, "LDA": 3.76, "HSE06": 5.61}], "agreement": {"margin": 0.03, "all methods": {"on_each_member's_sign": {"agree": 3, "disagree": 0}, "on_each_pair's_order": {"agree": 2, "disagree": 0, "too_close_to_tell": 1}}, "r²SCAN against r²SCAN+rVV10": {"on_each_member's_sign": {"agree": 3, "disagree": 0}, "on_each_pair's_order": {"agree": 2, "disagree": 0, "too_close_to_tell": 1}, "mean_difference": 0.02, "mean_absolute_difference_as_percent_of_the_mean_size": 0.6, "mean_absolute_difference_in_changes_between_members_as_percent_of_their_mean_size": 21.7}, "PBEsol against r²SCAN+rVV10": {"on_each_member's_sign": {"agree": 3, "disagree": 0}, "on_each_pair's_order": {"agree": 2, "disagree": 0, "too_close_to_tell": 1}, "mean_difference": -0.647, "mean_absolute_difference_as_percent_of_the_mean_size": 14.3, "mean_absolute_difference_in_changes_between_members_as_percent_of_their_mean_size": 56.5}, "LDA against r²SCAN+rVV10": {"on_each_member's_sign": {"agree": 3, "disagree": 0}, "on_each_pair's_order": {"agree": 2, "disagree": 0, "too_close_to_tell": 1}, "mean_difference": -0.633, "mean_absolute_difference_as_percent_of_the_mean_size": 14.0, "mean_absolute_difference_in_changes_between_members_as_percent_of_their_mean_size": 65.2}, "HSE06 against r²SCAN+rVV10": {"on_each_member's_sign": {"agree": 3, "disagree": 0}, "on_each_pair's_order": {"agree": 2, "disagree": 0, "too_close_to_tell": 1}, "mean_difference": 1.15, "mean_absolute_difference_as_percent_of_the_mean_size": 25.4, "mean_absolute_difference_in_changes_between_members_as_percent_of_their_mean_size": 8.7}}}, {"quantity": "the barrier to uniform reversal by the tetragonal structure, in meV per formula unit", "methods_and_checks": ["DFT, from structures that the learned potential PET-MAD proposed. Each semilocal functional has its own relaxations, and any other method is a single point on those of r²SCAN+rVV10. A barrier is its top over the starting state, so it leaves out the larger climb from any lower structure on the way. Barriers have no measured values. The nearest checks against measurements follow, for r²SCAN+rVV10. The steepest slope of a uniform reversal's energy against its polarisation, on the route where it's least, against the coercive fields along c of (111) HfO2 films with Ce, Y or Zr: 7.7 times as large on 5 values (mark 50%). This missed our marks. Films switch by nuclei and moving walls."], "members": [{"member": "n = 0 (Hf24Zr8O64)", "r²SCAN+rVV10": 73.4, "r²SCAN": 72.5, "PBEsol": 69.1, "LDA": 67.3, "HSE06": 69.7}, {"member": "n = 1 (Hf23Zr8GeO64)", "r²SCAN+rVV10": 44.6, "r²SCAN": 42.8, "PBEsol": 44.3, "LDA": 44.2, "HSE06": 40.1}, {"member": "n = 2 (Hf23Zr7Ge2O64)", "r²SCAN+rVV10": 36.7, "r²SCAN": 34.8, "PBEsol": 37.5, "LDA": 35.8, "HSE06": 32.2}], "agreement": {"margin": 2.0, "all methods": {"on_each_member's_sign": {"agree": 3, "disagree": 0}, "on_each_pair's_order": {"agree": 3, "disagree": 0}}, "r²SCAN against r²SCAN+rVV10": {"on_each_member's_sign": {"agree": 3, "disagree": 0}, "on_each_pair's_order": {"agree": 3, "disagree": 0}, "mean_difference": -1.53, "mean_absolute_difference_as_percent_of_the_mean_size": 3.0, "mean_absolute_difference_in_changes_between_members_as_percent_of_their_mean_size": 2.7}, "PBEsol against r²SCAN+rVV10": {"on_each_member's_sign": {"agree": 3, "disagree": 0}, "on_each_pair's_order": {"agree": 3, "disagree": 0}, "mean_difference": -1.27, "mean_absolute_difference_as_percent_of_the_mean_size": 3.5, "mean_absolute_difference_in_changes_between_members_as_percent_of_their_mean_size": 13.9}, "LDA against r²SCAN+rVV10": {"on_each_member's_sign": {"agree": 3, "disagree": 0}, "on_each_pair's_order": {"agree": 3, "disagree": 0}, "mean_difference": -2.47, "mean_absolute_difference_as_percent_of_the_mean_size": 4.8, "mean_absolute_difference_in_changes_between_members_as_percent_of_their_mean_size": 15.5}, "HSE06 against r²SCAN+rVV10": {"on_each_member's_sign": {"agree": 3, "disagree": 0}, "on_each_pair's_order": {"agree": 3, "disagree": 0}, "mean_difference": -4.23, "mean_absolute_difference_as_percent_of_the_mean_size": 8.2, "mean_absolute_difference_in_changes_between_members_as_percent_of_their_mean_size": 2.2}}}, {"quantity": "the barrier to uniform reversal across the cation planes, in meV per formula unit", "methods_and_checks": ["DFT, from structures that the learned potential PET-MAD proposed. Each semilocal functional has its own relaxations, and any other method is a single point on those of r²SCAN+rVV10. A barrier is its top over the starting state, so it leaves out the larger climb from any lower structure on the way. Barriers have no measured values. The nearest checks against measurements follow, for r²SCAN+rVV10. The steepest slope of a uniform reversal's energy against its polarisation, on the route where it's least, against the coercive fields along c of (111) HfO2 films with Ce, Y or Zr: 7.7 times as large on 5 values (mark 50%). This missed our marks. Films switch by nuclei and moving walls."], "members": [{"member": "n = 0 (Hf24Zr8O64)", "r²SCAN+rVV10": 157.8, "r²SCAN": 171.6, "PBEsol": 161.3, "LDA": 157.1, "HSE06": 190.7}, {"member": "n = 1 (Hf23Zr8GeO64)", "r²SCAN+rVV10": 158.8, "r²SCAN": 174.5, "PBEsol": 160.6, "LDA": 154.6, "HSE06": 194.1}, {"member": "n = 2 (Hf23Zr7Ge2O64)", "r²SCAN+rVV10": 165.9, "r²SCAN": 184.1, "PBEsol": 164.6, "LDA": 156.5, "HSE06": 203.6}], "agreement": {"margin": 2.0, "all methods": {"on_each_member's_sign": {"agree": 3, "disagree": 0}, "on_each_pair's_order": {"agree": 0, "disagree": 1, "too_close_to_tell": 2}}, "r²SCAN against r²SCAN+rVV10": {"on_each_member's_sign": {"agree": 3, "disagree": 0}, "on_each_pair's_order": {"agree": 2, "disagree": 0, "too_close_to_tell": 1}, "mean_difference": 15.9, "mean_absolute_difference_as_percent_of_the_mean_size": 9.9, "mean_absolute_difference_in_changes_between_members_as_percent_of_their_mean_size": 54.3}, "PBEsol against r²SCAN+rVV10": {"on_each_member's_sign": {"agree": 3, "disagree": 0}, "on_each_pair's_order": {"agree": 2, "disagree": 0, "too_close_to_tell": 1}, "mean_difference": 1.33, "mean_absolute_difference_as_percent_of_the_mean_size": 1.4, "mean_absolute_difference_in_changes_between_members_as_percent_of_their_mean_size": 59.3}, "LDA against r²SCAN+rVV10": {"on_each_member's_sign": {"agree": 3, "disagree": 0}, "on_each_pair's_order": {"agree": 0, "disagree": 0, "too_close_to_tell": 3}, "mean_difference": -4.77, "mean_absolute_difference_as_percent_of_the_mean_size": 3.0, "mean_absolute_difference_in_changes_between_members_as_percent_of_their_mean_size": 107.4}, "HSE06 against r²SCAN+rVV10": {"on_each_member's_sign": {"agree": 3, "disagree": 0}, "on_each_pair's_order": {"agree": 2, "disagree": 0, "too_close_to_tell": 1}, "mean_difference": 35.3, "mean_absolute_difference_as_percent_of_the_mean_size": 21.9, "mean_absolute_difference_in_changes_between_members_as_percent_of_their_mean_size": 59.3}}}, {"quantity": "the barrier on the lowest free path found, in meV per formula unit", "methods_and_checks": ["DFT, from structures that the learned potential PET-MAD proposed. Each semilocal functional has its own relaxations, and any other method is a single point on those of r²SCAN+rVV10. A barrier is its top over the starting state, so it leaves out the larger climb from any lower structure on the way. On a free path the rows of atoms needn't reverse in step, so its barrier depends on the cell's size. The main method is r²SCAN+rVV10. The other methods have only the saddle that is highest in the main one. Barriers have no measured values. The nearest checks against measurements follow, for r²SCAN+rVV10. The steepest slope of a uniform reversal's energy against its polarisation, on the route where it's least, against the coercive fields along c of (111) HfO2 films with Ce, Y or Zr: 7.7 times as large on 5 values (mark 50%). This missed our marks. Films switch by nuclei and moving walls."], "members": [{"member": "n = 0 (Hf24Zr8O64)", "r²SCAN+rVV10": 58.7, "r²SCAN": 63.3, "PBEsol": 58.1, "LDA": 57.7}, {"member": "n = 1 (Hf23Zr8GeO64)", "r²SCAN+rVV10": 40.0, "r²SCAN": 38.9, "PBEsol": 39.7, "LDA": 38.1, "HSE06": 35.8}, {"member": "n = 2 (Hf23Zr7Ge2O64)", "r²SCAN+rVV10": 29.7, "PBEsol": 30.6, "LDA": 31.4}]}, {"quantity": "the polarisation that reverses by the tetragonal structure, in μC/cm²", "methods_and_checks": ["DFT, from structures that the learned potential PET-MAD proposed. Each semilocal functional has its own relaxations, and any other method is a single point on those of r²SCAN+rVV10. The nearest checks against measurements follow, for r²SCAN+rVV10. The polarisation by the tetragonal route, against spontaneous ones inferred from Y-doped HfO2 films: 12% off on 3 values (mark 20%). This met our marks. That polarisation, against √3 times the remanent one of (111) HfO2 films with Ce, Y or Zr: 2.1 times as large on 5 values (mark 20%); the changes are 46% off; 2 of 2 go the right way. This missed our marks. A remanent value counts only the part of a film that is polar and switches."], "members": [{"member": "n = 0 (Hf24Zr8O64)", "r²SCAN+rVV10": 53.8, "r²SCAN": 52.1, "PBEsol": 54.4, "LDA": 56.7}, {"member": "n = 1 (Hf23Zr8GeO64)", "r²SCAN+rVV10": 49.5, "r²SCAN": 47.4, "PBEsol": 50.4, "LDA": 53.1}, {"member": "n = 2 (Hf23Zr7Ge2O64)", "r²SCAN+rVV10": 44.9, "r²SCAN": 42.1, "PBEsol": 46.1, "LDA": 49.3}], "agreement": {"margin": 0.3, "all methods": {"on_each_member's_sign": {"agree": 3, "disagree": 0}, "on_each_pair's_order": {"agree": 3, "disagree": 0}}, "r²SCAN against r²SCAN+rVV10": {"on_each_member's_sign": {"agree": 3, "disagree": 0}, "on_each_pair's_order": {"agree": 3, "disagree": 0}, "mean_difference": -2.2, "mean_absolute_difference_as_percent_of_the_mean_size": 4.5, "mean_absolute_difference_in_changes_between_members_as_percent_of_their_mean_size": 12.4}, "PBEsol against r²SCAN+rVV10": {"on_each_member's_sign": {"agree": 3, "disagree": 0}, "on_each_pair's_order": {"agree": 3, "disagree": 0}, "mean_difference": 0.9, "mean_absolute_difference_as_percent_of_the_mean_size": 1.8, "mean_absolute_difference_in_changes_between_members_as_percent_of_their_mean_size": 6.7}, "LDA against r²SCAN+rVV10": {"on_each_member's_sign": {"agree": 3, "disagree": 0}, "on_each_pair's_order": {"agree": 3, "disagree": 0}, "mean_difference": 3.63, "mean_absolute_difference_as_percent_of_the_mean_size": 7.4, "mean_absolute_difference_in_changes_between_members_as_percent_of_their_mean_size": 16.9}}}, {"quantity": "the polarisation that reverses across the cation planes, in μC/cm²", "methods_and_checks": ["DFT, from structures that the learned potential PET-MAD proposed. Each semilocal functional has its own relaxations, and any other method is a single point on those of r²SCAN+rVV10. The nearest checks against measurements follow, for r²SCAN+rVV10. The polarisation by the tetragonal route, against spontaneous ones inferred from Y-doped HfO2 films: 12% off on 3 values (mark 20%). This met our marks. That polarisation, against √3 times the remanent one of (111) HfO2 films with Ce, Y or Zr: 2.1 times as large on 5 values (mark 20%); the changes are 46% off; 2 of 2 go the right way. This missed our marks. A remanent value counts only the part of a film that is polar and switches."], "members": [{"member": "n = 0 (Hf24Zr8O64)", "r²SCAN+rVV10": 67.8, "r²SCAN": 68.9, "PBEsol": 67.3, "LDA": 67.1}, {"member": "n = 1 (Hf23Zr8GeO64)", "r²SCAN+rVV10": 72.0, "r²SCAN": 73.4, "PBEsol": 71.3, "LDA": 70.7}, {"member": "n = 2 (Hf23Zr7Ge2O64)", "r²SCAN+rVV10": 77.3, "r²SCAN": 79.3, "PBEsol": 76.2, "LDA": 75.1}], "agreement": {"margin": 0.3, "all methods": {"on_each_member's_sign": {"agree": 3, "disagree": 0}, "on_each_pair's_order": {"agree": 3, "disagree": 0}}, "r²SCAN against r²SCAN+rVV10": {"on_each_member's_sign": {"agree": 3, "disagree": 0}, "on_each_pair's_order": {"agree": 3, "disagree": 0}, "mean_difference": 1.5, "mean_absolute_difference_as_percent_of_the_mean_size": 2.1, "mean_absolute_difference_in_changes_between_members_as_percent_of_their_mean_size": 9.5}, "PBEsol against r²SCAN+rVV10": {"on_each_member's_sign": {"agree": 3, "disagree": 0}, "on_each_pair's_order": {"agree": 3, "disagree": 0}, "mean_difference": -0.767, "mean_absolute_difference_as_percent_of_the_mean_size": 1.1, "mean_absolute_difference_in_changes_between_members_as_percent_of_their_mean_size": 6.3}, "LDA against r²SCAN+rVV10": {"on_each_member's_sign": {"agree": 3, "disagree": 0}, "on_each_pair's_order": {"agree": 3, "disagree": 0}, "mean_difference": -1.4, "mean_absolute_difference_as_percent_of_the_mean_size": 1.9, "mean_absolute_difference_in_changes_between_members_as_percent_of_their_mean_size": 15.8}}}]}